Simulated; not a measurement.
{"what": "Modifying a surface, as before an etch: OH replaced by Cl, on hydroxylated monoclinic ZrO₂(001), with 7.5 bridging OH per nm²", "coverage": "1 exchange in the cell, which is 0.9 per nm², or 1/4 for each (1×1) cell of the unreconstructed face", "series": "The coverage changes, through 1, 2, 4, 6 and 8 in the cell.", "method": "Plane-wave PAW DFT in our DFT code, with a smooth cutoff centred on 570 eV, a Γ-centred 2×2 mesh, a dipole correction, and Gaussian smearing of 0.02 eV, extrapolated to zero. Slabs and gases were relaxed in r²SCAN+rVV10. RPBE, rev-vdW-DF2 and HSE06 are single points on the r²SCAN+rVV10 structures and lattice, and of those only rev-vdW-DF2 has dispersion. The cell keeps the untreated lattice, so a modified layer can be strained. Energies have no zero-point, thermal or spin–orbit terms, and none is a barrier. Each slab's energy had a search for lower electronic states, spin-polarised ones included (a lighter one in HSE06). Each gas is the lowest of a few shapes, in each functional's own lowest spin, which needn't be the measured ground state.", "starting_surface": "Zr₃₂H₁₆O₇₂, over 107.3 Å². The slab was cut from the bulk crystal, with 4 trilayers, of which the lowest is held. Water was split on it, at places that were sought with the learned potential PET-MAD and ranked in r²SCAN+rVV10. Its back has the same ending, which is held too.", "search": "Basin hopping with short anneals, on the learned potentials PET-MAD-XS and PET-MAD-S (1.6), which have no spin, tried 5,082 structures, with the added atoms on the surface, in its bonds and beneath it. The lowest structures on like materials and with other added elements were also tried here, first on a learned potential. The surface's own atoms could move, but none was added or lost beyond the exchange, which fixes only the net composition. A structure didn't count if a molecule had come off (but for a hydride that hydrogen bonds hold), if two like added atoms had bonded, if one lay among the held atoms, or if it stood over 6 Å above the starting top. DFT calculated 16 of them and relaxed 16, with PET-MAD-S choosing the optimiser's steps. The lowest in this cell needn't be the real surface's form, nor one that it can reach.", "known_errors": "This surface's values haven't been checked against measurements. On elemental metals, r²SCAN+rVV10 overbound 14 measured adatoms by a mean 12% of their bonds (0.41 eV), and RPBE erred by 5%. Against nine measured enthalpies of reactions among main-group gases, the bare electronic energies were off by a mean 2% (0.16 eV) in r²SCAN+rVV10, 8% in RPBE, 5% in rev-vdW-DF2 and 2% in HSE06. Against four of tungsten's fluorides, which also lack spin–orbit coupling, r²SCAN+rVV10 overbound by a mean 7% (0.9 eV). Removal energies haven't been checked against measurements, and aren't etch rates. They can jump by several eV between coverages, with how well the hole heals. Of about 1,600 whose remaining atoms another calculation also reached, a fifth were over 10% lower with the rest in its lowest known form. RPBE's removal energies can be far below the others'. In one test each on Si, TiN and HfO₂, relaxing the slabs in RPBE at its own volume raised them by 1, 5 and 19% (up to 0.65 eV), which closed under a fifth of that difference. A second search, twice as hard and from another seed, ended over 0.05 eV a cell above or below the first in 3 of 78 plain overlayers, and in 33 of 76 rebuilt layers. Those 33 differed by a median 3% of the mean reaction energy (0.04 eV), and four by over 10%. On the same structures and one k-point, VASP differed from our DFT code by a mean 0.7% in both 173 reaction energies (0.01 eV) and 100 removal energies (0.03 eV).", "lowest_structure_in_r²SCAN+rVV10": "The added atoms lie on the surface, and break none of its back bonds.", "reaction_energies_eV (negative is downhill)": [{"reaction": "OH(surface) + HCl(g) → Cl(surface) + H₂O(g)", "mean_from_the_starting_surface": {"r²SCAN+rVV10": -0.01, "RPBE": 0.04, "rev-vdW-DF2": 0.0, "HSE06": 0.0}, "methods_on_its_sign": "too near zero to tell"}, {"reaction": "OH(surface) + 1/2 Cl₂(g) → Cl(surface) + 1/2 O₂(g) + 1/2 H₂(g)", "mean_from_the_starting_surface": {"r²SCAN+rVV10": 1.51, "RPBE": 1.49, "rev-vdW-DF2": 1.57, "HSE06": 1.63}, "methods_on_its_sign": "they agree"}], "the_modified_layer": {"about": "All in r²SCAN+rVV10, as means over each group. For the surface's own atoms, two numbers are the values before and after the modification. Bonds are judged by distance. A back bond joins two of the starting surface's atoms, other than H and terminal groups, and counts as broken once it's 25% longer or another atom has gone into it. ICOHP (more negative for a stronger covalent bond, and not a bond energy) and the bond order ICOBI come from our DFT code's own, still provisional projection, and compare only between bonds of the same elements. Bader's charges are left out where their basins are in doubt. Löwdin's depend on the projection, and show only trends.", "added_atoms": [{"atoms": "1 Cl, bonded to 2 Zr", "height_over_those_Å": 1.94, "Bader_charge_e": -0.7, "Löwdin_charge_e": -0.37, "Cl–Zr": {"length_Å": 2.664, "range_Å": [2.57, 2.76], "ICOHP_eV": -2.71, "ICOBI": 0.43}}], "lowest_and_highest_added_atom_over_the_starting_top_Å": [0.13, 0.13], "mean_distance_to_the_nearest_like_added_atom_Å": {"Cl": 10.26}, "the_surface's_atoms": [{"atoms": "2 Zr, bonded to 1 Cl of the added atoms", "rise_Å": 0.0, "Bader_charge_e": [2.67, 2.63], "change_of_Löwdin_charge_e": -0.06, "back_bonds_an_atom": {"before": 6.5, "kept": 5.5, "lost_in_the_exchange": 1.0}, "kept_back_bonds": {"to": "O", "length_Å": [2.139, 2.127], "ICOHP_eV": [-4.35, -4.46], "ICOBI": [0.578, 0.597]}}], "broken_back_bonds_in_the_cell": 0}, "levels_eV": {"about": "The edges are the highest filled and lowest empty levels on the mesh, from the vacuum over the top face. The whole slab's are often states of its untreated back, so the upper half's take only levels with a third or more of their weight above about the starting slab's middle, and can jump by 1 eV or more as a level crosses that share. They are a thin slab's, which may be surface states, and aren't the bulk's ionisation energy or electron affinity.", "edges": {"r²SCAN+rVV10": {"before": {"whole_slab": [-7.09, -2.69], "upper_half": [-7.09, -2.69]}, "after": {"whole_slab": [-7.14, -3.03], "upper_half": [-7.14, -3.03]}}, "HSE06": {"before": {"whole_slab": [-7.84, -2.32], "upper_half": [-7.84, -2.32]}, "after": {"whole_slab": [-7.81, -2.66], "upper_half": [-7.81, -2.66]}}}, "rise_of_the_vacuum_level_over_the_held_atoms'_potential": {"r²SCAN+rVV10": 0.33, "RPBE": 0.33, "rev-vdW-DF2": 0.32, "HSE06": 0.33}}, "other_structures": {"others_that_r²SCAN+rVV10_relaxed_to_within_0.01_to_0.2_eV_a_cell": 4, "some_with_other_sites_or_bonds (which needn't be the next lowest)": [{"r²SCAN+rVV10_energy_above_this_one_eV_a_cell": 0.16, "added_atoms": "1 Cl bonded to 1 Zr. Broken bonds of the surface's own: 0."}, {"r²SCAN+rVV10_energy_above_this_one_eV_a_cell": 0.48, "added_atoms": "1 Cl bonded to 2 Zr. Broken bonds of the surface's own: 1."}]}, "structure": {"about": "Relaxed in r²SCAN+rVV10, in Cartesian Å, and without its 76 deepest atoms.", "cell": [[10.255, 0.0, 0.0], [0.0, 10.464, 0.0], [0.0, 0.0, 31.0]], "added": ["Cl 3.17 9.05 13.68"], "others": ["H 8.60 8.49 13.59", "H 8.62 3.26 13.56", "H 3.50 3.24 13.55", "O 8.09 3.91 13.09", "O 8.09 9.13 13.08", "O 2.97 3.88 13.07", "H 6.25 5.00 12.94", "H 6.30 10.23 12.90", "H 1.15 10.27 12.86", "H 1.14 5.04 12.84", "O 7.64 1.35 12.80", "O 7.62 6.56 12.79", "O 2.47 1.32 12.77", "O 2.37 6.46 12.73", "O 5.65 4.43 12.43", "O 0.51 4.43 12.41", "O 0.54 9.66 12.40", "O 5.74 9.74 12.27", "Zr 3.81 5.44 11.86", "Zr 8.93 5.44 11.86", "Zr 8.94 0.22 11.86", "Zr 3.85 0.26 11.86", "Zr 6.86 2.79 11.62", "Zr 1.69 7.97 11.62", "Zr 1.72 2.79 11.61", "Zr 6.86 8.01 11.60", "O 5.07 1.82 11.34", "O 5.08 6.99 11.32", "O 10.21 1.76 11.32", "O 10.20 7.00 11.31", "O 3.21 9.20 10.61", "O 8.35 3.97 10.50", "O 3.22 3.99 10.50", "O 8.36 9.21 10.49", "O 7.90 1.29 10.23", "O 7.90 6.52 10.22", "O 2.79 1.29 10.22", "O 2.77 6.53 10.21", "O 6.01 3.56 9.68", "O 0.90 8.76 9.67", "O 0.89 3.55 9.67", "O 6.02 8.76 9.66"]}, "run_times": ["r²SCAN+rVV10 relaxation of the starting surface in our DFT code, with other functionals' single points (120 atoms): 1,897 s on 16 vCPUs (Intel Xeon).", "r²SCAN+rVV10 relaxations of a gas in our DFT code, with other functionals' single points, 5 runs (2 to 3 atoms): 29 to 800 s each on 8 vCPUs (AMD EPYC).", "relaxations with the treatment undone, on the learned potential PET-MAD-S (1.6): 314 s on 16 vCPUs (Intel Xeon).", "HSE06 single points in our DFT code, from r²SCAN+rVV10's states (120 atoms): 1,622 s on 32 vCPUs (AMD EPYC 9755).", "basin hopping on the learned potentials PET-MAD-XS and PET-MAD-S (1.6), 2 runs (119 atoms): 1,053 to 1,284 s each on 16 vCPUs (Intel Xeon).", "r²SCAN+rVV10 relaxations of a coverage's candidates in our DFT code, with other functionals' single points (119 atoms): 2,462 s on 16 vCPUs (AMD EPYC).", "relaxations with a learned potential, and not DFT, 3 runs (119 atoms): 2 to 3 s each on one shared H100.", "a look for atoms to remove, on the learned potential PET-MAD-S (1.6): 2 s on 16 vCPUs (AMD EPYC).", "HSE06 single points in our DFT code, from r²SCAN+rVV10's states (119 atoms): 45 s on one H100."]}